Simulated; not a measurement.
{"formula": "LaPdAuSi2", "space_group": "I-4m2", "property": "electric field gradients and quadrupole couplings", "method": {"name": "r²SCAN", "program": "our DFT code", "known_error": "These runs use's own PAW data, which differ from the ground state's."}, "notes": ["The gradients are for atoms at rest. Vzz is the tensor's principal value of largest size. A coupling is the size of eQVzz/h, for the isotope's tabulated quadrupole moment Q (Stone, IAEA, INDC(NDS)-0833, 2021).", "Spin–orbit coupling is left out, which can move the gradients at and beside Au. In our tests it moved some heavy elements' by next to nothing, and Bi's in Bi₂Se₃ by over half."], "caution": "Some of these results are doubtful; see the notes after them.", "structure": {"cell": {"a": 4.322, "c": 10.116}, "sites": [["La", "2a", 0, 0, 0], ["Pd", "2c", 0, 0.5, 0.25], ["Au", "2d", 0, 0.5, 0.75], ["Si", "4e", 0, 0, 0.3821]], "relaxed_in": "r²SCAN", "starting_structure": "a calculated one from the Open Quantum Materials Database"}, "values": {"sites": {"La": {"Vzz_1e21_V_per_m2": 0.38, "asymmetry": 0.0, "isotope": "139La", "quadrupole_coupling_size_MHz": 1.88, "highest_NQR_line_MHz": 0.404}, "Pd": {"Vzz_1e21_V_per_m2": -0.48, "asymmetry": 0.0, "isotope": "105Pd", "quadrupole_coupling_size_MHz": 7.61, "highest_NQR_line_MHz": 2.28}, "Au": {"Vzz_1e21_V_per_m2": -4.07, "asymmetry": 0.0, "Vzz_axis": "along c", "isotope": "197Au", "quadrupole_coupling_size_MHz": 53.8, "highest_NQR_line_MHz": 26.9}, "Si": {"Vzz_1e21_V_per_m2": -1.21, "asymmetry": 0.82}}}, "ground_state": {"method": "r²SCAN", "program": "our DFT code", "energy_above_hull_meV_per_atom": 0, "magnetic_order": "none"}, "notes_on_the_results": {"notes": ["By Löwdin's projections in our DFT code, Au's d orbitals hold 9.54 electrons, and dxy + dx²−y² − (dxz + dyz)/2 − dz² is +0.02, with z along the axis of Vzz. These counts move charge from anions to cations, so they compare only between sites with like neighbours, and to about 0.03 electron. A positive imbalance makes Vzz more positive, but uneven p orbitals, which aren't counted, often outweigh it.", "The gradient at Pd is what is left of large parts that cancel. In our repeats of gradients over 0.3 × 10²¹ V/m² that passed our other checks, our DFT code's and VASP's sizes differed by over a quarter at 3 of 36 sites of Pd.", "The gradient at Au is less sure than the known error says. Those of linear gold(I) were 11 to 38% too small, and those of square-planar gold(III) up to 1.9 mm/s off, most of all where the measured one is near zero.", "At La, Pd and Si, a coarser mesh of k-points may change the gradient by up to a quarter, or by 0.04 × 10²¹ V/m² where it is small.", "Where the asymmetry is near 1, Vzz's sign and axis say little."]}, "run_times": {"this_property": ["Our DFT code, r²SCAN single point with electric field gradients (5 atoms, 4,096 k-points): 52 s on 4 vCPUs (Intel Xeon).", "Our DFT code, r²SCAN single point with electric field gradients on a coarser k-mesh as a check (5 atoms, 2,025 k-points): 20 s on 4 vCPUs (Intel Xeon).", "Our DFT code, r²SCAN single point (5 atoms, 972 k-points): 13 s on 4 vCPUs (AMD EPYC).", "Together these used 5.7 vCPU-minutes."]}}